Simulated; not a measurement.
{"formula": "BaSn3", "space_group": "P6_3/mmc", "property": "plasma frequency and Fermi velocity", "method": {"name": "r²SCAN", "program": "The DFT code and BoltzTraP2 26.3.1", "known_error": "In our tests on 28 metals, its plasma frequencies missed the measured ones by 13% in the median and were mostly too high, most of all in the magnets Fe and FeSn, at 1.7 and 2.6 times the measured."}, "notes": ["BoltzTraP2 interpolated the bands from 180 irreducible k-points. The sums over the Fermi surface are at 300 K, without spin–orbit coupling. The plasma frequency is Drude's, unscreened. All electrons are taken to have one mean free path λ, which isn't calculated. Correlations that make electrons heavier are left out.", "The remaining notes are on the crystal's structure and ground state.", "r²SCAN puts grey tin, the reference for Sn, about 0.1 eV per atom too far below white tin, the metal (against the real difference in Mehl et al., arXiv:2010.07168). So a metal's formation energy can be about 0.1 eV too high for each Sn atom, as our fit to measured intermetallics also finds, with a wide scatter. That changes its energy above the hull only where elemental Sn is a competing phase."], "caution": "The crystal's structure or ground state is in some doubt; see the notes after the results.", "values": {"plasma_frequency_eV": 5.02, "rms_fermi_velocity_1e5_m_per_s": 8.59, "resistivity_times_mean_free_path_1e-16_ohm_m2": 18.7, "lowest_plasma_frequency_eV": 2.56, "highest_plasma_frequency_eV": 7.91, "resistivity_times_mean_free_path_along_best_axis_1e-16_ohm_m2": 8.19, "resistivity_times_mean_free_path_along_worst_axis_1e-16_ohm_m2": 52.5}, "structure": {"cell": {"a": 7.424, "c": 5.415}, "sites": [["Ba", "2c", "1/3", "2/3", 0.25], ["Sn", "6h", 0.8617, 0.7234, 0.25]], "relaxed_in": "r²SCAN", "starting_structure": "a measured one from the Crystallography Open Database"}, "ground_state": {"method": "r²SCAN", "program": "dft", "energy_above_hull_meV_per_atom": 28, "magnetic_order": "none"}, "notes_on_the_results": {"notes": ["The plasma frequency is 2.56 eV in the ab plane and 7.91 along c, with a root mean square of 5.02.", "The resistivity times λ is 52.5 × 10⁻¹⁶ Ω m² in the ab plane and 8.19 along c, with a harmonic mean of 18.7.", "The remaining notes are on the crystal's structure and ground state.", "Learned potentials relaxed some other structures of this formula and put them higher, and DFT didn't calculate them, so one may still be lower."]}, "run_times": {"this_property": ["r²SCAN single point with band energies, 2 runs (8 atoms, 216 k-points): 12 s (bands at 40 k-points) and 19 s (bands at 84 k-points) on 4 vCPUs (AMD EPYC).", "r²SCAN single point with band energies, 3 runs (8 atoms, 216 k-points): from 12 s (bands at 180 k-points) to 17 s (bands at 320 k-points) on 16 vCPUs (AMD EPYC), summing to 46 s.", "BoltzTraP2, band interpolation and Boltzmann transport, 3 runs (8 atoms, 5 bands): from 7 s (40 irreducible k-points) to 9 s (180 irreducible k-points) on 4 vCPUs (AMD EPYC), summing to 25 s.", "Together these used 16 vCPU-minutes."]}}